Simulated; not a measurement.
{"formula": "Li3SrOsN3", "space_group": "R-3", "property": "effective masses", "method": {"name": "r²SCAN without spin–orbit coupling or phonons, as the bare bands' conductivity masses, averaged over each edge's carriers at 300 K", "program": "The DFT code and BoltzTraP2 26.3.1", "known_error": "We have no test on magnets, whose masses depend strongly on the functional."}, "notes": ["A carrier's mass is the harmonic mean over directions.", "The distance to the next band is the least at one k-point, among the states within 0.1 eV of the edge.", "The masses are averaged over magnetic domains.", "Spin–orbit coupling on its heavy atoms can change the masses markedly.", "The moments are held in their order, which a real crystal may have lost at 300 K. Another order, even of nearly the same energy, can halve or double a heavy mass.", "The remaining notes are on the crystal's structure and ground state.", "The magnetic orders were compared without spin–orbit coupling, which is strong on Os, and can change which is lowest.", "r²SCAN can choose the wrong magnetic order, or give one to a crystal that really has none."], "caution": "Some of these results are doubtful; see the notes after them.", "structure": {"cell": {"a": 5.874, "c": 19.557}, "sites": [["Li", "18f", 0.0246, 0.3934, 0.3686], ["Sr", "6c", 0, 0, 0.1624], ["Os", "6c", 0, 0, 0.4387], ["N", "18f", 0.0041, 0.3072, 0.5935]], "relaxed_in": "r²SCAN", "starting_structure": "a calculated one, made by putting other elements into a structure from the Materials Project or the Crystallography Open Database and relaxing it with the learned potential PET-OMat"}, "values": {"electron_mass_mₑ": 2.0, "electron_masses_by_direction_mₑ": {"in the ab plane": 1.9, "along c": 2.4}, "electron_density_of_states_mass_mₑ": 2.5, "effective_density_of_conduction_states_at_300_K_per_cm3": 9.7e+19, "distance_to_the_next_conduction_band_of_its_spin_eV": 0.01, "hole_mass_mₑ": 2.8, "hole_masses_by_direction_mₑ": {"in the ab plane": 2.6, "along c": 3.4}, "hole_density_of_states_mass_mₑ": 3.8, "effective_density_of_valence_states_at_300_K_per_cm3": 1.9e+20, "distance_to_the_next_valence_band_of_its_spin_eV": 0.13}, "ground_state": {"method": "r²SCAN", "program": "dft", "energy_above_hull_meV_per_atom": 20, "magnetic_order": "antiferromagnetic"}, "notes_on_the_results": {"notes": ["The gap of these bands, 0.19 eV, is well under HSE06's, 0.88, but HSE06 can overstate the gaps of such compounds, so either may be the nearer.", "The real crystal may be a metal, without these band edges.", "The magnetic cell is twice as large as the crystal's primitive cell. That folds the bands, so the next band can be the same one, brought from another wavevector.", "The remaining notes are on the crystal's structure and ground state.", "Calculated moments can open a gap as narrow as this crystal's in one that is really a metal, as r²SCAN's do in TaSe₂, though a real gap may also be wider."]}, "run_times": {"this_property": ["r²SCAN single point with band energies, 5 runs (32 atoms, 100 k-points, spin-polarised): from 58 s (bands at 74 k-points) to 3.2 min (bands at 300 k-points) on 16 vCPUs, summing to 8.4 min.", "BoltzTraP2, band interpolation and Boltzmann transport (32 atoms, 18 bands, 605 irreducible k-points): 8 s on 4 vCPUs (AMD EPYC).", "Together these used 2.3 vCPU-hours."]}}